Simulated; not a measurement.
{"formula": "Y3ScAg4", "space_group": "P4/mmm", "property": "surface energy and work function", "of": {"face": "(0 0 1)", "terminations": ["Y, with Ag at 1.83 Å, Y at 3.69 Å and Ag at 5.60 Å beneath it as cut", "Ag, with Y at 1.85 Å and Ag at 3.77 Å beneath it as cut"]}, "method": {"name": "r²SCAN on a slab", "program": "dft", "known_error": "In our r²SCAN tests, work functions were 0.2 eV too low on average and up to 0.7 (37 faces of 16 crystals), and five elements' mean surface energies within 21% of measurement; compounds' are untested."}, "notes": ["The surface stress is rough: in our test on one face of a metal, it went from 0.8 to 1.9 N/m with the mesh and the thickness.", "The cut breaks 31.4 Y–Ag (3.12 Å), 7.8 Ag–Ag (3.67 Å) and 7.8 Y–Y (3.69 Å) bonds per nm², for the two new faces together.", "The slab's two sides differ, so its energy and stress are their means, and any pair of numbers is in the order of the terminations.", "The slab is bare and stoichiometric. A learned potential (PET-OMat) chose its cut and starting positions, from which r²SCAN relaxed it, with its middle held. A reconstruction may have been missed, and no other thickness was tried."], "values": {"mean_surface_energy_J_per_m2": 1.28, "work_function_eV": [3.25, 3.89], "mean_tensile_surface_stress_averaged_over_directions_N_per_m": 0.9, "outer_atoms_move_out_from_slab_middle_A": [{"Y": -0.1}, {"Ag": -0.08}]}, "structure": {"cell": {"a": 3.57, "c": 14.327}, "sites": [["Y", "1a", 0, 0, 0], ["Y", "2g", 0, 0, 0.2573], ["Sc", "1b", 0, 0, 0.5], ["Ag", "2h", 0.5, 0.5, 0.128], ["Ag", "2h", 0.5, 0.5, 0.3908]], "relaxed_in": "r²SCAN", "starting_structure": "a calculated one from the Alexandria database", "slab": {"atoms": 8, "thickness_A": 14.3, "surface_cell": {"a": 3.57, "b": 3.57, "gamma": 90.0}}}, "ground_state": {"method": "r²SCAN", "program": "dft", "energy_above_hull_meV_per_atom": 8, "magnetic_order": "none"}, "notes_on_the_results": {"notes": ["Another cut of this face gives 1.32 J/m², as the mean of its two sides."]}, "run_times": {"this_property": ["The learned potential PET-OMat, first guess at the structure, which DFT may not use (8 atoms): 7 s on 4 vCPUs (AMD EPYC).", "The learned potential PET-OMat, screening and relaxations of candidate slabs, 3 runs (at most 112 atoms): from 23 s (1 face) to 4.1 min (15 faces) on 16 vCPUs, summing to 4.9 min.", "r²SCAN relaxation in a fixed cell, 4 runs (cell with vacuum): from 32 s (24 atoms, 33 k-points, 6 steps) to 77 s (24 atoms, 33 k-points, 5 steps) on 16 vCPUs, summing to 3.8 min.", "r²SCAN relaxation in a fixed cell, 2 runs (8 atoms, 121 k-points, cell with vacuum): 54 s (3 steps) and 68 s (4 steps) on 4 vCPUs (Intel Xeon).", "r²SCAN single point, 4 runs (cell with vacuum): from 27 s to 73 s (both of those: 24 atoms, 64 k-points) on 16 vCPUs, summing to 3.4 min.", "r²SCAN single point, 5 runs (8 atoms): from 60 s (1,280 k-points) to 2.7 min (1,144 k-points) on 4 vCPUs (Intel Xeon), summing to 7.8 min.", "Together these used 3.9 vCPU-hours.", "These runs were for 6 cuts of its faces together."]}}